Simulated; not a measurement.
{"formula": "La2Au12Al7", "space_group": "P-6", "property": "orbital make-up of the electronic states", "method": {"name": "r²SCAN, with Löwdin's projections of the states", "program": "our DFT code", "known_error": "In our tests on 61 crystals, our DFT code and VASP agreed within 0.05 eV on a centre and 1 point on a share nine times in ten, but another choice of orbitals often changes a share by 10 to 60% of itself, and typically moves a centre by 0.1 eV, or by 0.3 for an early metal's d and 0.7 for a metal's p."}, "notes": ["Our DFT code projects the states on free atoms' orbitals, made orthogonal by Löwdin's method, and our own script averages over energy, so counts and shares are approximate.", "A shell's centre is the mean energy of the middle 80% of its filled states, over all its element's atoms, and its marks are the means around their 10% and 90% points. Its count includes its share of the bonds, so a formally empty shell has one too.", "Energies are from the Fermi level, and states are counted down to −12 eV, or −17 for La 5d and Al 3p. A shell may have gaps between its marks, so its centre is a mean and needn't be a level. Weight in a distant band can pull a mark far out, and the centre too.", "Densities of states are of both spins, and are converged to about 5%, except beside narrow peaks and in dips. Those at the Fermi level are averaged over about 0.1 eV, so beside a steep edge they take in its tail.", "The rest of the states lies in shells that aren't named, such as most elements' outer s, or in no orbital, as between the atoms. Most metals' empty p shells aren't projected on, so their neighbours' counts and shares take in part of that weight.", "The d shell of La is wide enough to take in part of the neighbours' states, so its weight in the filled states and at the Fermi level can be too high.", "The f shell of La is empty in the free atom, so its count is mixed in from other states, and its weight in the filled states and at the Fermi level depends much on the projection.", "These states are calculated without spin–orbit coupling, which would split Au 5d."], "values": {"filled_shells": {"La 5d": {"electrons_per_atom": 2.2, "centre_eV": -2.87, "lower_mark_eV": -6.9, "upper_mark_eV": -0.3}, "La 4f": {"electrons_per_atom": 0.2, "centre_eV": -2.34, "lower_mark_eV": -5.9, "upper_mark_eV": -0.2}, "Au 5d": {"electrons_per_atom": 9.6, "centre_eV": -5.33, "lower_mark_eV": -6.9, "upper_mark_eV": -3.7}, "Al 3p": {"electrons_per_atom": 2.4, "centre_eV": -4.01, "lower_mark_eV": -7.8, "upper_mark_eV": -0.6}}, "states_at_the_fermi_level_per_eV_per_atom": 0.38, "mean_states_per_eV_per_atom_in_ranges_from_the_fermi_level": {"−1.5 to 0 eV": 0.33, "−0.3 to 0 eV": 0.38, "0 to 0.3 eV": 0.42, "0 to 1.5 eV": 0.33}, "shares_at_the_fermi_level_percent": {"Al 3p": 38, "La 5d": 22, "Au 5d": 14, "La 4f": 2, "the rest": 24}, "states_at_the_fermi_level_per_eV_per_atom_of_its_element": {"La 5d": 0.88, "La 4f": 0.096, "Au 5d": 0.091, "Al 3p": 0.44}}, "structure": {"cell": {"a": 10.168, "c": 4.387}, "sites": [["La", "1a", 0, 0, 0], ["La", "1d", "1/3", "2/3", 0.5], ["Au", "3j", 0.165, 0.3974, 0], ["Au", "3j", 0.3712, 0.1711, 0], ["Au", "3k", 0.016, 0.7661, 0.5], ["Au", "3k", 0.563, 0.4312, 0.5], ["Al", "1e", "2/3", "1/3", 0], ["Al", "3j", 0.0231, 0.5531, 0], ["Al", "3k", 0.2756, 0.0079, 0.5]], "relaxed_in": "r²SCAN", "starting_structure": "a calculated one from the Alexandria database"}, "ground_state": {"method": "r²SCAN", "program": "our DFT code", "energy_above_hull_meV_per_atom": 15, "magnetic_order": "none"}, "notes_on_the_results": {"notes": ["Within 1.5 eV of the Fermi level the density of states, per eV and atom and averaged over about 0.1 eV, is highest (0.45) at +0.15 eV. Within 1.5 eV of the Fermi level it is lowest (0.28) at −0.75 eV."]}, "run_times": {"this_property": ["Our DFT code, r²SCAN single point with density of states (21 atoms, 128 k-points, 960-point k-mesh for the density of states): 88 s on 16 vCPUs (Intel Xeon)."]}}